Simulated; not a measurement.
{"formula": "Y4Ni2InGe4", "space_group": "C2/m", "property": "electric field gradients and quadrupole couplings", "method": {"name": "r²SCAN", "program": "our DFT code", "known_error": "In our tests on 74 crystals, 83 quadrupole couplings of various elements lay typically 10% from the measured ones, and within 25% four times in five, though small ones can be far off."}, "notes": ["The gradients are for atoms at rest. Vzz is the tensor's principal value of largest size. A coupling is the size of eQVzz/h, for the isotope's tabulated quadrupole moment Q (Stone, IAEA, INDC(NDS)-0833, 2021). A site's number counts its element's sites in the structure's order.", "Spin–orbit coupling is left out, which can move the gradients at and beside In. In our tests it moved some heavy elements' by next to nothing, and Bi's in Bi₂Se₃ by over half.", "The gradient at Ni is less sure than the known error says. In our repeats of gradients over 0.3 × 10²¹ V/m² that passed our other checks, our DFT code's and VASP's sizes differed by over a quarter at 17 of 48 sites of Ni and 12 of 44 of Ir, against 4% of all others."], "values": {"sites": {"Y1": {"Vzz_1e21_V_per_m2": -5.66, "asymmetry": 0.64}, "Y2": {"Vzz_1e21_V_per_m2": 3.54, "asymmetry": 0.44}, "Ni": {"Vzz_1e21_V_per_m2": -2.64, "asymmetry": 0.54, "isotope": "61Ni", "quadrupole_coupling_size_MHz": 10.3, "highest_NQR_line_MHz": 5.42}, "In": {"Vzz_1e21_V_per_m2": -8.48, "asymmetry": 0.46, "Vzz_axis": "along b", "isotope": "115In", "quadrupole_coupling_size_MHz": 158, "highest_NQR_line_MHz": 25.9}, "Ge1": {"Vzz_1e21_V_per_m2": -8.58, "asymmetry": 0.71, "isotope": "73Ge", "quadrupole_coupling_size_MHz": 40.6, "highest_NQR_line_MHz": 6.49}, "Ge2": {"Vzz_1e21_V_per_m2": 9.52, "asymmetry": 0.21, "isotope": "73Ge", "quadrupole_coupling_size_MHz": 45.1, "highest_NQR_line_MHz": 7.49}}}, "structure": {"cell": {"a": 15.491, "b": 4.227, "c": 7.034, "beta": 108.67}, "sites": [["Y", "4i", 0.345, 0, 0.0618], ["Y", "4i", 0.4072, 0, 0.6087], ["Ni", "4i", 0.2153, 0, 0.6491], ["In", "2a", 0, 0, 0], ["Ge", "4i", 0.0646, 0, 0.662], ["Ge", "4i", 0.2063, 0, 0.2785]], "relaxed_in": "r²SCAN", "starting_structure": "a calculated one, made by putting other elements into a structure from the Materials Project or the Crystallography Open Database and relaxing it with the learned potential PET-OMat"}, "ground_state": {"method": "r²SCAN", "program": "our DFT code", "energy_above_hull_meV_per_atom": 0, "magnetic_order": "none"}, "notes_on_the_results": {"notes": ["By Löwdin's projections, In's p orbital along the axis of Vzz holds 0.90 electrons, and the two across it 0.67 each on average. These counts move charge from anions to cations, so they compare only between sites with like neighbours, and to about 0.03 electron. In our tests such counts followed large changes of a gradient, but not always those of about 10%.", "At Y1, Y2, Ni, Ge1 and Ge2, a coarser mesh of k-points may change the gradient by up to a quarter, or by 0.04 × 10²¹ V/m² where it is small."]}, "run_times": {"this_property": ["Our DFT code, r²SCAN single point with electric field gradients, 2 runs (11 atoms): 21 s (432 k-points) and 34 s (972 k-points) on 16 vCPUs (AMD EPYC).", "Our DFT code, r²SCAN single point (11 atoms, 432 k-points): 24 s on 16 vCPUs (AMD EPYC).", "Together these used 21 vCPU-minutes."]}}